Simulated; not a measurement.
{"formula": "Pb2ZrTiO6", "space_group": "R3m", "property": "a dopant's or impurity's charge states, levels and formation energy", "of": {"defect": "Ba on Ti's site"}, "series": ["Guests on Ti's site in Pb2ZrTiO6 (R3m)", "Ba on Ti's site in different crystals"], "results": {"r²SCAN": {"method": {"name": "r²SCAN supercell at one k-point, searched from several starting structures in PBEsol, corrected for its size, and set against HSE06's band edges", "program": "VASP 6.6.1 for the supercells and the alignment of the band edges, and our DFT code for the host's permittivities, gap in HSE06 and competing phases, with our own scripts for the search, the relaxations and the size correction", "known_error": "As it's run here, against 16 measured levels of s and p elements on a site (12 in Si or Ge), this method was 0.09 eV off on average, or 7% of the gap (34% at worst), where guessing mid-gap is 31% off. That passed our mark. It gave no value for 2 more. The tests of the method as it's run here weren't blind: the calculation, and our rules for which values count, were refined after results on those cases had been seen, though nothing was fitted to them. Formation energies were checked only for 8 interstitial 3d metals in Si, and were 0.43 eV (16%) from measured ones on average, and mostly too low.", "formation_energies": "They are VASP's, and aren't shifted to our DFT code's, since no repeat in that code gave one. Only one of the host's elements is set by our DFT code's formation energy of the host. VASP's PAW files here are lighter, and on 247 binary compounds such files' formation energies differed from our DFT code's by 2% on average, but by up to 0.6 eV an ion in oxides."}, "values": {"stable_charges": null, "transition_levels": null, "formation_energy_with_fermi_level_at_valence_band_top_eV": null, "formation_energy_with_fermi_level_in_mid_gap_eV": null}}, "HSE06": {"method": {"name": "HSE06 supercell at one k-point, with the atoms relaxed from where r²SCAN left them after a search in PBEsol, and corrected for its size", "program": "Our DFT code, after the semilocal runs in VASP 6.6.1, with our own scripts for the search, the relaxations and the size correction", "known_error": "As it's run here, against 18 measured levels of s and p elements on a site (13 in Si or Ge), this method was 0.08 eV off on average, or 9% of the gap (36% at worst), and mostly too high, where guessing mid-gap is 32% off. That passed our mark. The tests of the method as it's run here weren't blind: the calculation, and our rules for which values count, were refined after results on those cases had been seen, though nothing was fitted to them."}, "values": {"stable_charges": null, "transition_levels": null}}, "DD-RSH-CAM": {"method": {"name": "DD-RSH-CAM supercell at one k-point, with the atoms relaxed from where r²SCAN left them after a search in PBEsol, and corrected for its size", "program": "Our DFT code, after the semilocal runs in VASP 6.6.1, with our own scripts for the search, the relaxations and the size correction", "known_error": "As it's run here, against 16 measured levels of s and p elements on a site (13 in Si or Ge), this method was 0.10 eV off on average, or 10% of the gap (42% at worst), and mostly too high, where guessing mid-gap is 31% off. That passed our mark. It gave no value for 2 more. The tests of the method as it's run here weren't blind: the calculation, and our rules for which values count, were refined after results on those cases had been seen, though nothing was fitted to them."}, "values": {"stable_charges": null, "transition_levels": null}}}, "agreement": "No functional gave this defect settled charges or levels, so there are none to compare.", "explaining_quantities": {"about": "These are for the first supercell, and the charges that came out stable, except those whose energy is only an estimate. Each functional relaxes from the last one's structure, and stops once it's predicted to gain under 8 meV more (16 in r²SCAN, after its first step), so distances may be a few hundredths of an Å off its own minimum, or still the last one's. One k-point can split bonds that should be equal, by as much as 6% for a soft centre in a narrow gap, and so a splitting of that size doesn't show a real distortion. A guest's move off its site may be false too. Orbitals are Kohn–Sham ones at the supercell's one k-point, which misses the band edges, and count from that functional's own valence-band top with no correction for the cell's charge, so they aren't transition levels. The nearest atoms needn't all be bonded.", "host_band_edges_on_r²SCAN's_structure_with_the_mean_potentials_aligned": {"r²SCAN": {"valence_band_top_eV": 0.0, "conduction_band_bottom_eV": 2.99}, "HSE06": {"valence_band_top_eV": -0.43, "conduction_band_bottom_eV": 3.45}}, "r²SCAN": {"moments_and_shares": "within VASP's atomic spheres", "nearest_atoms_of_the_replaced_atom_Å": {"O": [1.9, 1.9, 1.9, 2.07, 2.07, 2.07]}, "by_charge": {"0": {"is_settled": false, "nearest_atoms_Å": {"O": [2.46, 2.47, 2.47, 2.48, 2.58, 2.9]}, "guest_off_its_site_Å": 0.73, "largest_move_of_a_host_atom_Å": 1.82, "the_cell's_moment_μB": 0, "highest_filled_orbital": {"eV": 0.06, "percent_on_the_guest": 0}, "lowest_empty_orbital": {"eV": 3.13, "percent_on_the_guest": 0}}, "-2": {"is_settled": false, "nearest_atoms_Å": {"O": [2.38, 2.38, 2.43, 2.44, 2.54, 2.64]}, "guest_off_its_site_Å": 0.41, "largest_move_of_a_host_atom_Å": 0.95, "the_cell's_moment_μB": 0, "highest_filled_orbital": {"eV": -0.08, "percent_on_the_guest": 1}, "lowest_empty_orbital": {"eV": 3.1, "percent_on_the_guest": 0}}}}, "HSE06": {"moments_and_shares": "Hirshfeld's and Voronoi's, in our DFT code", "nearest_atoms_of_the_replaced_atom_Å": {"O": [1.88, 1.88, 1.89, 2.09, 2.09, 2.09]}, "by_charge": {"0": {"is_settled": false, "nearest_atoms_Å": {"O": [2.46, 2.47, 2.47, 2.47, 2.58, 2.92]}, "guest_off_its_site_Å": 0.72, "largest_move_of_a_host_atom_Å": 1.82, "the_cell's_moment_μB": 0, "highest_filled_orbital": {"eV": -0.02, "percent_on_the_guest": 0}, "lowest_empty_orbital": {"eV": 4.07, "percent_on_the_guest": 1}}, "-2": {"is_settled": false, "nearest_atoms_Å": {"O": [2.36, 2.36, 2.41, 2.44, 2.54, 2.64]}, "guest_off_its_site_Å": 0.38, "largest_move_of_a_host_atom_Å": 0.92, "the_cell's_moment_μB": 0, "highest_filled_orbital": {"eV": -0.17, "percent_on_the_guest": 0}, "lowest_empty_orbital": {"eV": 4.05, "percent_on_the_guest": 0}}}}, "DD-RSH-CAM": {"moments_and_shares": "Hirshfeld's and Voronoi's, in our DFT code", "nearest_atoms_of_the_replaced_atom_Å": {"O": [1.88, 1.88, 1.88, 2.09, 2.09, 2.1]}, "by_charge": {"0": {"is_settled": false, "nearest_atoms_Å": {"O": [2.45, 2.47, 2.47, 2.48, 2.59, 2.94]}, "guest_off_its_site_Å": 0.72, "largest_move_of_a_host_atom_Å": 1.81, "the_cell's_moment_μB": 0, "highest_filled_orbital": {"eV": -0.08, "percent_on_the_guest": 0}, "lowest_empty_orbital": {"eV": 4.72, "percent_on_the_guest": 2}}, "-2": {"is_settled": false, "nearest_atoms_Å": {"O": [2.35, 2.37, 2.42, 2.42, 2.52, 2.63]}, "guest_off_its_site_Å": 0.35, "largest_move_of_a_host_atom_Å": 0.86, "the_cell's_moment_μB": 0, "highest_filled_orbital": {"eV": -0.19, "percent_on_the_guest": 0}, "lowest_empty_orbital": {"eV": 4.73, "percent_on_the_guest": 0}}}}}, "structure": {"host": {"relaxed_in": "r²SCAN", "relaxed_by": "our DFT code", "cell": {"a": 5.734, "c": 14.243}, "sites": [["Pb", "3a", 0, 0, 0], ["Pb", "3a", 0, 0, 0.4975], ["Zr", "3a", 0, 0, 0.7297], ["Ti", "3a", 0, 0, 0.2297], ["O", "9b", 0.1667, 0.8333, 0.2936], ["O", "9b", 0.1768, 0.8232, 0.7988]], "starting_structure": "a calculated one from the Materials Project"}, "defect_in_r²SCAN": {"supercell_vectors_Å": [[5.734, -6.621, -4.748], [-2.867, 8.276, -4.748], [5.734, 6.621, 4.748]], "the_16_nearest_atoms_from_the_guest_by_charge_Å": {"0, not settled": [["O", -0.76, 1.29, -1.95], ["O", 0.83, -1.35, -1.89], ["O", 2.37, -0.31, 0.62], ["O", 0.79, 2.28, 0.58], ["O", -1.47, 0.29, 2.09], ["O", 1.96, 1.12, -1.83], ["Pb", 0.49, -3.27, 1.08], ["Pb", -2.72, -1.55, -1.64], ["Pb", -2.63, 2.22, 0.83], ["Zr", -2.55, -1.53, 1.98], ["Pb", 3.16, -1.1, -1.4], ["O", -2.22, -2.86, 0.48], ["Pb", 0.6, 0.47, 3.59], ["O", -3.62, -0.41, 0.55], ["Pb", 0.52, 3.35, -1.49], ["Pb", 0.64, 0.33, -3.63]], "-2, not settled": [["O", 0.9, 2.11, 0.62], ["O", -1.41, -1.82, 0.62], ["O", 1.77, -1.55, 0.6], ["O", -1.4, 0.32, -1.97], ["O", 1.46, 0.82, -1.91], ["O", 0.5, -1.77, -1.9], ["Pb", 0.49, 3.16, -1.43], ["Pb", -2.95, 1.59, 1.11], ["Pb", -2.8, -1.71, -1.38], ["Pb", 0.23, -3.44, 1.08], ["Pb", 0.25, -0.34, 3.6], ["Pb", 0.24, -0.15, -3.62], ["Pb", 3.1, 1.58, 1.2], ["Pb", 2.84, -1.99, -1.37], ["Zr", 0.2, 3.21, 2.14], ["O", -1.24, 2.13, 3.01]]}}}, "notes": {"on all the methods": ["Charges from 0 to −2 were calculated, in a supercell of 60 atoms whose images lie 10.0 Å apart. There, at one mean-value k-point, away from Γ, VASP relaxed 16 defect structures with PBEsol, and then, with r²SCAN, the best at each charge that the defect held. A relaxation stops, often at its first step in the second functional, once it is predicted to gain under 4 meV more in the first or 8 meV in the second (16 after its first step), and that gain is counted. One that runs out of steps may have up to 50 meV left. The size correction (after Kumagai and Oba) uses a static permittivity of 30 to 177 by axis.", "At a charge of 0, −1 and −2 at least one starting structure didn't settle, or moved atoms too far out for this cell, and is left out. No run was made at a positive charge, since the search stops where PBEsol shows no level of the defect's own for more holes, so such a state isn't ruled out. No sure result came of the search for a distortion that traps a hole at a charge of −2, so a lower state at a charge of −1 may have been missed.", "This Ba has no valence electron left to give once the defect's charge is −2, so at 0 the further holes are on the host's atoms.", "Only the nearest neighbours are listed, so longer bonds may be left out.", "Every value leaves out spin–orbit coupling, which in r²SCAN narrows the host's gap by 0.03 eV (1%).", "The host was relaxed with its symmetry kept. On a coarser k-mesh that both codes took, VASP's gap with the supercell's PAW files differs from our DFT code's in HSE06 by −0.056 eV (−1.4%), and in DD-RSH-CAM by +0.013 eV (+0.3%). The conduction-band bottom is set by our DFT code's gap, so depths below it from VASP's cells would change by as much against VASP's own.", "DD-RSH-CAM's share of exact exchange comes from the electronic permittivity in r²SCAN, and wasn't made self-consistent. Fitted to the screening in the random-phase approximation on r²SCAN's bands, its inverse range is 1.40 Å⁻¹.", "The search can miss a lower structure. In the quickest 59 settled defects of a random sample, twelve further random starting structures at each charge that they held lowered the least energy at some Fermi level by over 0.1 eV in 8, in r²SCAN's first supercell, and by up to 1.3 eV (26% of that gap). This record's search had no such random structures.", "To scale any error here, 0.1 eV is 2.6% of this crystal's gap in HSE06. The tests and other runs of ours that the methods' notes cite mostly used earlier builds of the programs."], "on r²SCAN": ["The band edges are HSE06's, by our DFT code, 3.9 eV apart, with the top placed by VASP. Aligned by the mean electrostatic potential, HSE06's valence-band top lies 0.43 eV below r²SCAN's, and its conduction-band bottom 0.46 eV above r²SCAN's, whose gap is 2.99 eV with the supercell's settings. Unless it is said below, a deep level stays put while those edges move, so its depth changes by that edge's shift.", "The defect's levels aren't settled, since at a charge of −1 and −2 a rearrangement reached the far half of the cell. Started from the same rearrangement, the perfect supercell gains nothing that matters in PBEsol, so the rearrangement is the defect's own, and reaches too far for this cell.", "The study goes on without counting those runs of the defect, so none of the numbers below is settled. That leaves no calculated state at a charge of −1, though one there may be stable. It may lie far lower, so any formation energy below may be far too high, and any charge beyond those that were calculated is a guess. As the Fermi level rises through the gap, the defect's charge goes from 0 to −2. (0/−2) isn't settled: at a charge of −1, a state that holds its hole may be missing. Whatever that state's energy, the charges 0 and −2 cross 1.29 eV above the valence-band top and 2.59 eV below the conduction-band bottom. The charge of 0 may not be stable at all, since the state at a charge of −1 may lie lower.", "At a charge of −2, it has 6 O at 2.38 to 2.64 Å, where Ti had 6 O at 1.89 to 2.09 Å, and lies 0.4 Å off the site, and 2 O atoms have moved 0.8 to 1.0 Å away from the defect's site. At a charge of 0, it has 6 O at 2.46 to 2.90 Å, where Ti had 6 O at 1.89 to 2.09 Å, and lies 0.7 Å off the site, and one O atom has moved 1.8 Å away from the defect's site, and two O have formed a bond of 1.49 Å.", "Formation energy, not settled: 3.68 eV with the Fermi level in mid-gap (4.99 eV at the valence-band top and −0.19 eV at the conduction-band bottom), under the conditions of growth that favour the defect most, with chemical potentials, counted from the elements at 0 K, of −5.70 eV for Ba and −8.05 eV for Ti, in equilibrium with O₂ gas at 1000 K and 1 bar, solid PbO from the Materials Project, solid PbTiO₃ from the Materials Project and solid BaTiO₃ from the Materials Project. Where the energy is below zero, the defect would form until it had moved the Fermi level. These energies put the crystal 31 meV per atom above its competing phases of other formulas, so it is taken as level with them, which narrows the chemical potentials' range or fixes them.", "These further numbers aren't settled. States at a charge of −1 and −2 aren't counted, since a rearrangement reached the far half of the cell. If they are counted, then by r²SCAN's own states, at 0, −1 and −2, the metastable (−1/−2) lies 0.32 eV above the valence-band top, (0/−2) lies 0.93 eV above the valence-band top and the uncounted state at a charge of −1 misses being stable by 0.62 eV. The formation energy in mid-gap is then 2.97 eV, under the conditions of growth that favour the defect most. At a charge of −1 the search for a trapped hole found one that is bound by 1.08 eV, but without the hole that structure relaxes in PBEsol to 0.39 eV below the counted one at −2. The distortion that traps the hole costs 0.74 eV, so that its light would peak at 2.05 eV.", "The chemical potentials rest on energies at 0 K in r²SCAN, by our DFT code, of the elements, the host and any competing phases, each relaxed within its symmetry and searched for lower magnetic states in small cells. Those phases were picked from lists of known and predicted crystals by earlier calculations and learned potentials' estimates, so one may have been missed. Unmeasured cells that seem to be only the host with a little of the guest weren't counted."], "on HSE06": ["The defect's levels aren't settled, since at a charge of −1 and −2 a rearrangement reached the far half of the cell. Started from the same rearrangement, the perfect supercell gains nothing that matters in PBEsol, so the rearrangement is the defect's own, and reaches too far for this cell. The study goes on without counting those runs of the defect, so none of the numbers below is settled. That leaves no calculated state at a charge of −1, though one there may be stable. It may lie far lower, so any formation energy below may be far too high, and any charge beyond those that were calculated is a guess.", "Our DFT code then relaxed the perfect cell and four of the defect's structures in HSE06, on the same lattice. The perfect cell's atoms moved by up to 0.04 Å, which gained 0.07 eV, and the defect's structures were given the same moves beforehand. The valence-band top and the gap of 3.92 eV are HSE06's by our DFT code for the crystal's own cell, whose atoms were relaxed likewise, but on a k-mesh and with its symmetry kept. That widened the gap by 0.04 eV.", "At each structure's end our DFT code searched for a lower electronic state, with the net spin free. The atoms were held in that search, so it can miss a state that is lower only once they have moved. For the states that count it found none more than 0.03 eV lower.", "As the Fermi level rises through the gap, the defect's charge goes from 0 to −2. (0/−2) isn't settled: at a charge of −1, a state that holds its hole may be missing. Whatever that state's energy, the charges 0 and −2 cross 1.28 eV above the valence-band top and 2.64 eV below the conduction-band bottom. The charge of 0 may not be stable at all, since the state at a charge of −1 may lie lower.", "Counting from the valence-band top, the study from r²SCAN's energies, in HSE06's gap of 3.88 eV on r²SCAN's structure, has (0/−2) unsettled at 1.29 eV.", "At a charge of −2, it has 6 O at 2.36 to 2.64 Å, where Ti had 6 O at 1.87 to 2.11 Å, and lies 0.4 Å off the site, and 2 O atoms have moved 0.8 to 0.9 Å away from the defect's site. At a charge of 0, it has 6 O at 2.46 to 2.92 Å, where Ti had 6 O at 1.87 to 2.11 Å, and lies 0.7 Å off the site, and one O atom has moved 1.8 Å away from the defect's site, and two O have formed a bond of 1.45 Å.", "The defect's own relaxation in HSE06 gained 0.10 eV at 0 and 0.08 eV at −2.", "These further numbers aren't settled. States at a charge of −1 and −2 aren't counted, since a rearrangement reached the far half of the cell before the hybrid's own relaxation. If they are counted, then by HSE06's own states, at 0, −1 and −2, the metastable (−1/−2) lies 0.45 eV above the valence-band top, (0/−2) lies 1.12 eV above the valence-band top and the uncounted state at a charge of −1 misses being stable by 0.68 eV."], "on DD-RSH-CAM": ["The defect's levels aren't settled, since at a charge of −1 and −2 a rearrangement reached the far half of the cell. Started from the same rearrangement, the perfect supercell gains nothing that matters in PBEsol, so the rearrangement is the defect's own, and reaches too far for this cell. The study goes on without counting those runs of the defect, so none of the numbers below is settled. That leaves no calculated state at a charge of −1, though one there may be stable. It may lie far lower, so any formation energy below may be far too high, and any charge beyond those that were calculated is a guess.", "Our DFT code then relaxed the perfect cell and four of the defect's structures in DD-RSH-CAM, on the same lattice. The perfect cell's atoms moved by up to 0.06 Å, which gained 0.17 eV, and the defect's structures were given the same moves beforehand. The valence-band top and the gap of 4.42 eV are DD-RSH-CAM's by our DFT code for the crystal's own cell, whose atoms were relaxed likewise, but on a k-mesh and with its symmetry kept. That widened the gap by 0.05 eV. DD-RSH-CAM's share of exact exchange falls from 100% at short range to 16% at long range, which is the inverse of the crystal's electronic permittivity, and is half way between at 0.3 Å. Where a band edge is made of d levels whose shell isn't full, DD-RSH-CAM's gap can be far too wide: by 1 to 3 eV in the monoxides from MnO to NiO (Liu et al., 2020, J. Phys.: Condens. Matter 32, 015502). In our tests it is 0.7 eV too wide in TiO₂, whose shell is empty, and in LiCoO₂, whose cobalt has no moment, it is 6.5 eV where HSE06 gives 4.2.", "At each structure's end our DFT code searched for a lower electronic state, with the net spin free. The atoms were held in that search, so it can miss a state that is lower only once they have moved. For the states that count it found none more than 0.03 eV lower.", "As the Fermi level rises through the gap, the defect's charge goes from 0 to −2. (0/−2) isn't settled: at a charge of −1, a state that holds its hole may be missing. Whatever that state's energy, the charges 0 and −2 cross 1.57 eV above the valence-band top and 2.84 eV below the conduction-band bottom. The charge of 0 may not be stable at all, since the state at a charge of −1 may lie lower.", "Counting from the valence-band top, the study from r²SCAN's energies, in HSE06's gap of 3.9 eV, has (0/−2) unsettled at 1.29 eV.", "At a charge of −2, it has 6 O at 2.35 to 2.63 Å, where Ti had 6 O at 1.86 to 2.11 Å, and lies 0.3 Å off the site, and 2 O atoms have moved 0.7 to 0.9 Å away from the defect's site. At a charge of 0, it has 6 O at 2.45 to 2.94 Å, where Ti had 6 O at 1.86 to 2.11 Å, and lies 0.7 Å off the site, and one O atom has moved 1.8 Å away from the defect's site, and two O have formed a bond of 1.43 Å.", "The defect's own relaxation in DD-RSH-CAM gained 0.24 eV at 0 and 0.23 eV at −2.", "These further numbers aren't settled. States at a charge of −1 and −2 aren't counted, since a rearrangement reached the far half of the cell before the hybrid's own relaxation. If they are counted, then by DD-RSH-CAM's own states, at 0, −1 and −2, the metastable (−1/−2) lies 0.71 eV above the valence-band top, (0/−2) lies 1.38 eV above the valence-band top and the uncounted state at a charge of −1 misses being stable by 0.67 eV."]}, "run_times": ["HSE06 single point, with a search for lower states, in our DFT code (60 atoms): 232 s on 8 vCPUs (AMD EPYC).", "HSE06 relaxation, with a search for lower states, in our DFT code, 5 runs (60 atoms): 218 to 1,256 s each on 8 vCPUs (AMD EPYC, Intel Xeon).", "HSE06 band edges of the host in our DFT code (10 atoms): 26 s on 16 vCPUs (AMD EPYC).", "HSE06 relaxation of the host's own cell in our DFT code (10 atoms): 149 s on 8 vCPUs (Intel Xeon).", "HSE06 band edges of the host in our DFT code (10 atoms): 80 s on 8 vCPUs (Intel Xeon).", "DD-RSH-CAM single point, with a search for lower states, in our DFT code (60 atoms): 562 s on 8 vCPUs (AMD EPYC).", "DD-RSH-CAM relaxation, with a search for lower states, in our DFT code, 6 runs (60 atoms): 348 to 2,013 s each on 8 vCPUs (AMD EPYC, Intel Xeon).", "DD-RSH-CAM band edges of the host in our DFT code (10 atoms): 46 s on 16 vCPUs (AMD EPYC).", "DD-RSH-CAM relaxation of the host's own cell in our DFT code (10 atoms): 126 s on 8 vCPUs (AMD EPYC).", "DD-RSH-CAM band edges of the host in our DFT code (10 atoms): 94 s on 8 vCPUs (AMD EPYC)."]}